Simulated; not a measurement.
{"film": "amorphous In–W oxide (In:W = 5:1)", "defect": "an oxygen vacancy", "series": "Oxygen vacancies in amorphous In–W oxide (In:W = 5:1), from site to site", "method": "Plane-wave PAW DFT in our DFT code, at the one k-point (¼, ¼, ¼) and at the film's own fixed lattice. r²SCAN found the structures, with the middle of a smooth cutoff at 330 eV in the searches and then at 540 eV. HSE06, DD-PBE0 and HISS are single points at those structures, at 510 eV. DD-PBE0 has 1/ε∞ = 0.258 of exact exchange, by the film's calculated ε∞, and HISS is a double range-separated hybrid. An even number of electrons was relaxed without spin, and then tested for a lower magnetic state in r²SCAN, but in the hybrids' single points only at saddles with a narrow gap, and where W has about a fifth or more of r²SCAN's highest filled level. \"HSE06, relaxed\" is no single point, but has each structure converged again in HSE06. At each charge DFT relaxed starting structures about the site, and for a full shell that stayed there a learned potential proposed more. The lowest form at the site was taken, which needn't be the lowest in the cell. Where hops were searched, it then settled, step by step, into any lower minimum that it reaches with its electrons kept, either over less than 0.2 eV or, if that minimum is no hop away, by a way no higher than its lowest hop. Values are for the settled form unless they say otherwise. No search was made for single electrons on one or two W ions, which r²SCAN may not hold. A vacancy lies at that O site of the perfect film which is left over when all O are matched to those by the least movement, so it can move while trapped electrons stay on some of the same metals. An ionised one often settles at another site, and its main level then includes that move. Annealing, which wasn't done, would let an ionised one find lower sites and the glass close up further about it, and so raise its levels. Where no other start held two electrons, some moved metals or an O by 1 to 3 Å to make room for them, and how fast such a form arises is unknown. A formation energy has the Fermi level at the conduction edge, counts O from ½O₂ and H from ½H₂ at rest, and has Kumagai and Oba's correction for a charge's images. A level (q/q′) is the Fermi level at which those charges tie. Levels are counted from the same method's conduction edge in the perfect cell, with its atoms at rest, so a negative one is in the gap and a positive one in the band. That edge is at Γ, from a 2×2×2 mesh. Electrons that spread over more than a quarter of the atoms are the band's, and give no value. Atoms' shares and charges, lengths and harmonic wavenumbers are r²SCAN's. A free energy adds the ideal gas and three modes for each atom that comes or goes, and no other change in the film's vibrations or edges. To see whether the glass itself had relaxed, each full shell's form was undone, with any missing O put back in the best of up to 25 holes. A form one hop away wasn't, and may include such a gain. It's the end of one of the lowest few hops, and others may end lower. A metal counts as bonded to O and to H within 2.65 and 2.45 Å for In and 2.55 and 2.25 Å for W. A bond to O is broken or made if it passes that by 0.15 Å on both sides. Coordinates are in Å from the O, the vacant site, the H or the middle of two H.", "film's_making": "The film is modelled by 6 cubic and periodic cells of 165 atoms, with no surface and no hydrogen of their own. They're fully oxidised (In at +3, W at +6), so no cation dopes them, and they have no carriers. A learned potential cooled each from a melt, at 30 K/ps from 1,900 to 700 K, at no pressure. Its cations began mixed at random, and cells so small can't show whether they would separate. r²SCAN relaxed the cells to zero pressure, though a cube keeps a shear stress, mostly of 1 to 2 GPa, and aged them: it put a vacancy (neutral, and +2) or a proton at each O, or a hydride beside each metal atom, relaxed, undid that and relaxed again, and kept forms that were over 0.04 eV lower with no O–O or metal–metal bond. A wider search can still find lower ones. A sputtered or ALD film isn't made so, and its structure may differ.", "known_errors": "A random sample of defects was repeated, across some tens of amorphous oxides of In or Sn with various other cations. At the same structures, 34 r²SCAN levels differed in VASP by 0.03 eV, and 70 formation energies by 0.05 (root mean squares; 2 and 4% of the gap). From each method's conduction edge, 136 levels lay on average 0.53 eV higher in r²SCAN than in the RPA with G₀W₀'s edge, and 0.38 higher in HSE06 (20 and 14% of G₀W₀'s gap). DD-PBE0's and HISS's differed from the RPA's by 2 and 4% of it (root mean squares), though their gaps are 19 and 23% wider. None of those was a one-electron level, or that of a hydroxyl's own search. The following tests are of the same methods in amorphous In–Ga–Zn oxides, and not in this film. At 34 sites r²SCAN's search was repeated with twice the effort and another seed. Of their 60 forms, 49 kept their energy within 0.05 eV. Seven came out lower, by up to 0.4 eV (about 30% of r²SCAN's gap), and four higher, by up to 0.75. Forms in five compositions were relaxed again in cells eight times as large, in r²SCAN at the lower cutoff and with no new search. Some bare vacancies then gave their electrons to the band, and fell by 0.4 to 1.5 eV (30% of r²SCAN's gap or more), so the small cell can hold forms that a film wouldn't. They were all three neutral ones whose filled level lay within 0.3 eV of the conduction edge, three of 13 from there to 0.7, and seven of nine at +1 within 0.6, but none of 13 deeper forms. With electrons kept at the defect, 39 levels moved by 0.05 eV (root mean square; 4% of that gap), and 81 formation energies by 0.06, but 20 others, in which more than five atoms move over 0.5 Å, by 0.18 (15%). Where the ionised vacancy barely stays at its site, how far it settles depends on the search. ", "lab_check": "Nothing that this method gives for defects in this film has been checked against measurements. Against six measured amorphous oxides with Sn or Mg, HSE06's gaps were on average 31% too narrow, and HISS's and DD-PBE0's 12 and 15% off (root mean squares). What follows is of the same method in oxides of In, Ga and Zn alone. We found no measured thermodynamic level or formation energy of this defect in an amorphous film, so those and their trends with composition are unchecked. In crystalline ZnO, each method makes the vacancy deep, with no stable +1 charge, as is observed. Its filled level's depth there was 32% (1.0 eV) less than its absorption peak's energy in HSE06, which misses our bar of 0.8 eV, and 9 to 11% less in DD-PBE0 and HISS. With no bar set, 53 neutral vacancies' filled levels in amorphous InGaZnO₄ were compared with the mean optical depths of states in two sorts of transistor, which were put down to vacancies only by comparison with DFT. On average HSE06's were 17 and 31% too shallow, DD-PBE0's 36 and 13% too deep, and HISS's within 15%. HSE06's gap of amorphous InGaZnO₄ is 21% under measured ones, and DD-PBE0's and HISS's are 8 to 9% over.", "cell": {"atoms": "In50 W10 O105", "side_Å": 13.17, "film's_density_g/cm³": 6.73}, "site": "cell 5, site 61 (In3), an O that was chosen at random, apart from its cell's others", "that_O_in_the_perfect_film": {"its_metals_(and_how_many_O_each_has)": "In at 2.08 Å (5 O), In at 2.09 Å (5 O), In at 2.17 Å (6 O)", "Bader_charge_e": -1.31, "electron's_potential_energy_over_the_mean_at_O_eV": 0.32, "atoms_within_3.5_Å_xyz": "O 0.00 0.00 0.00; In 1.95 -0.66 -0.26; In -1.02 -1.19 1.39; In -0.77 1.50 -1.37; O -2.08 -2.00 -0.36; O -0.62 -0.14 -2.84; O -0.87 2.76 0.26; In -0.65 -2.13 -1.88; O 1.33 -2.22 -1.53; O -1.07 0.12 3.02; O -2.84 0.76 -1.30; In -0.85 2.18 2.26; O 3.01 0.26 1.23; O -2.99 -0.33 1.29; O 2.71 0.22 -2.11"}, "cell's_gap_eV": {"r²SCAN": 1.72, "HSE06": 2.72, "DD-PBE0": 3.5, "HISS": 3.62, "HSE06, relaxed": 2.77}, "calculated_static_permittivity_in_the_correction": 15.1, "charges": [{"charge": "+2", "starting_structures": "29, of which 11 went to another place or bonding", "has_settled_at_another_O_site": {"its_metals_(and_how_many_O_each_has)": "W at 2.07 Å (6 O), In at 2.14 Å (6 O), In at 2.32 Å (7 O), In at 2.34 Å (6 O)", "Bader_charge_e": -1.29, "electron's_potential_energy_over_the_mean_at_O_eV": 0.44}, "from_the_chosen_site_Å": 5.26, "film's_change": {"furthest_move": "O by 2.74 Å", "move_over_0.5_Å": "3 O", "bonds_broken": "3 In–O and 1 W–O", "bonds_made": "4 In–O"}, "atoms_within_3.5_Å_xyz": "O 0.67 0.64 -1.89; W 1.20 1.84 -0.53; O -0.47 2.27 -0.11; In -0.39 -1.41 1.84; O 0.78 -2.35 0.24; In 1.43 -1.40 -1.53; O 2.50 0.31 -0.35; In -2.41 -0.38 -0.88; O -0.21 0.60 2.62; O -1.00 -1.58 -2.03; O -1.99 -2.06 0.44; O 1.78 2.10 1.22; O -2.94 0.54 0.90; In -1.69 2.02 1.70; O -2.09 1.39 -2.07", "formation_energy_eV": {"r²SCAN": 3.17, "HSE06": 3.26, "DD-PBE0": 3.99, "HISS": 4.29, "HSE06, relaxed": 3.29}, "of_which_the_images'_correction_in_r²SCAN_eV": 0.38, "a_lower_form_one_hop_away": {"hop": "the vacancy moves", "barrier_in_r²SCAN_eV": 0.29, "formation_energy_eV": {"r²SCAN": 2.52, "HSE06": 2.61, "DD-PBE0": 3.33, "HISS": 3.58, "HSE06, relaxed": 2.66}}, "formation_energy_at_the_chosen_site,_before_it_settles_eV": {"r²SCAN": 3.91, "HSE06": 4.05, "DD-PBE0": 4.79, "HISS": 5.13, "HSE06, relaxed": 4.06}}, {"charge": "+1", "starting_structures": "3, of which 2 gave electrons to the conduction band", "trapped_electrons": {"of_the_highest_filled_level": "In with 4 O has 23% (and gains 0.42 e), In with 4 O has 15% (and gains 0.26 e)", "closest_of_those_metals": "In–In at 3.30 Å, against 3.44 in the perfect film"}, "film's_change": {"furthest_move": "O by 0.35 Å"}, "trapped_electrons'_Kohn–Sham_level_eV": {"r²SCAN": -1.09, "HSE06": -1.62, "DD-PBE0": -2.35, "HISS": -2.19, "HSE06, relaxed": -1.49}, "formation_energy_eV": {"r²SCAN": 4.25, "HSE06": 4.22, "DD-PBE0": 4.6, "HISS": 4.94, "HSE06, relaxed": 4.23}, "of_which_the_images'_correction_in_r²SCAN_eV": 0.09}, {"charge": "0", "starting_structures": "30, of which 6 gave electrons to the conduction band", "trapped_electrons": {"of_the_highest_filled_level": "In with 4 O has 18% (and gains 0.58 e), In with 4 O has 17% (and gains 0.55 e)", "closest_of_those_metals": "In–In at 2.88 Å, against 3.44 in the perfect film"}, "film's_change": {"furthest_move": "In by 0.32 Å"}, "atoms_within_3.5_Å_xyz": "In 1.66 -0.59 -0.13; In -0.81 -1.08 1.27; In -0.82 1.61 -1.49; O -0.79 2.67 0.27; O -2.00 -1.94 -0.39; O -0.59 -0.12 -2.75; O 1.34 -2.17 -1.55; In -0.63 -2.22 -1.93; O -2.80 0.78 -1.27; O -2.90 -0.36 1.29; O -1.06 0.12 3.03; O 3.01 0.24 1.20; In -0.85 2.17 2.31; O 2.65 0.25 -2.02", "trapped_electrons'_Kohn–Sham_level_eV": {"r²SCAN": -1.15, "HSE06": -1.74, "DD-PBE0": -2.47, "HISS": -2.28, "HSE06, relaxed": -1.75}, "formation_energy_eV": {"r²SCAN": 3.46, "HSE06": 3.22, "DD-PBE0": 3.25, "HISS": 3.66, "HSE06, relaxed": 3.21}}], "level_(+2/0)_from_the_conduction_edge_eV": {"r²SCAN": 0.15, "HSE06": -0.02, "DD-PBE0": -0.37, "HISS": -0.32, "HSE06, relaxed": -0.04}, "that_level_with_the_lower_forms_one_hop_away_eV": {"r²SCAN": 0.47, "HSE06": 0.3, "DD-PBE0": -0.04, "HISS": 0.04, "HSE06, relaxed": 0.28}, "stable_charge_at_the_conduction_edge,_before_any_hop": {"r²SCAN": "+2", "HSE06": "0", "DD-PBE0": "0", "HISS": "0", "HSE06, relaxed": "0"}, "those_methods_agree_on_it": false, "levels_with_every_charge_at_the_chosen_site_eV": {"(+2/0)": {"r²SCAN": -0.23, "HSE06": -0.42, "DD-PBE0": -0.77, "HISS": -0.74, "HSE06, relaxed": -0.43}, "(+2/+1)": {"r²SCAN": 0.34, "HSE06": 0.16, "DD-PBE0": -0.19, "HISS": -0.19, "HSE06, relaxed": 0.16}, "(+1/0)": {"r²SCAN": -0.8, "HSE06": -1.0, "DD-PBE0": -1.35, "HISS": -1.28, "HSE06, relaxed": -1.02}}, "correlation_energy_U_there,_the_second_electron's_level_less_the_first's_eV": {"r²SCAN": -1.14, "HSE06": -1.16, "DD-PBE0": -1.16, "HISS": -1.09, "HSE06, relaxed": -1.18}, "repeats": [{"method": "Exact exchange with RPA correlation in our DFT code, on r²SCAN's orbitals, with a screening cutoff of 200 eV and at the same k-point and structures. The program warns of so coarse a mesh, but in one InGaZnO₄ cell a 2×2×2 one moved a level and two barriers by under 0.01 eV (about 1% of a barrier). The gap and the edge are G₀W₀'s, on r²SCAN, with a 2×2×2 mesh and a screening cutoff of 100 eV, and the images' correction is r²SCAN's.", "cell's_gap_eV": 2.95, "level_(+2/0)_from_the_conduction_edge_eV": -0.35}], "notes": ["In HSE06, HISS and relaxed HSE06, the other charge is the stable one after that hop."], "note_on_the_runs": "A run of rough relaxations has up to four, with the time of all and the steps of the longest.", "run_times": ["rough r²SCAN relaxations of a search, in our DFT code, 36 runs (164 to 165 atoms): 92 to 1,583 s each on 4 vCPUs (AMD EPYC, Intel Xeon).", "relaxations with a learned potential, and not DFT, 2 runs (164 atoms): 6 to 7 s each on one shared H100.", "r²SCAN relaxation and single point, in our DFT code, 5 runs (164 to 165 atoms): 231 to 933 s each on 8 vCPUs (AMD EPYC, Intel Xeon).", "single points in HSE06, DD-PBE0, HISS, with the search for lower states, in our DFT code, 5 runs (164 to 165 atoms): 44 to 264 s each on one H100.", "HSE06 relaxation and single point, in our DFT code, 5 runs (164 to 165 atoms): 24 to 65 s each on one H100.", "the molecule O₂ in each method, in our DFT code (2 atoms): 322 s on 8 vCPUs (Intel Xeon).", "r²SCAN force constants by finite differences, in our DFT code (165 atoms): 486 s on 8 vCPUs (Intel Xeon).", "single point with r²SCAN, then GW, in our DFT code (165 atoms): 44 s on one H100.", "single point with r²SCAN, then the RPA, in our DFT code, 2 runs (164 atoms): 319 to 323 s each on one H100.", "single points in r²SCAN, HSE06, DD-PBE0, HISS, with the search for lower states, in our DFT code (165 atoms): 135 s on one H100.", "single points in HSE06, with the search for lower states, in our DFT code (165 atoms): 40 s on one H100."]}